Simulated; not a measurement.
{"formula": "ZnGaSnSb3", "space_group": "Imm2", "property": "a calculation that gave no result", "of": {"calculation": "a search for hops in a learned potential", "settings": {"ion": "Sb", "by": "vacancy"}}, "method": {"name": "a search for hops in a learned potential, for the crystal as relaxed in r²SCAN+rVV10", "program": "UPET 0.3.1, and the DFT code"}, "caution": "The crystal's structure or ground state is in some doubt; see the notes after the results.", "structure": {"cell": {"a": 4.409, "b": 4.43, "c": 18.604}, "sites": [["Zn", "2a", 0, 0, 0], ["Ga", "2a", 0, 0, 0.3469], ["Sn", "2a", 0, 0, 0.6698], ["Sb", "2b", 0, 0.5, 0.265], ["Sb", "2b", 0, 0.5, 0.5769], ["Sb", "2b", 0, 0.5, 0.9253]], "relaxed_in": "r²SCAN+rVV10", "starting_structure": "a calculated one, made by putting other elements into a structure from the Materials Project or the Crystallography Open Database and relaxing it with the learned potential PET-OMat"}, "ground_state": {"method": "r²SCAN+rVV10", "program": "dft", "energy_above_hull_meV_per_atom": 32, "magnetic_order": "none"}, "notes_on_the_results": {"notes": ["No barrier is given for Sb by vacancies, since the lowest path that was found between Sb's own sites needs a hop of 4.41 Å, while Zn's lie 2.61 Å from them, so that a cycle of jumps through those, which isn't tried, may be lower. So DFT had no sound path to calculate. The search ran in the learned potential PET-MAD, in a supercell of 54 atoms that repeats every 13.2 Å, with the crystal's lattice held. The vacancy and its saddles were then relaxed again in a cell of 324 atoms (22.9 Å), whose energies are given. The vacancy is lowest at Sb2. It is 0.61 eV higher at Sb1 and 1.53 eV higher at Sb3. Energies are counted from the vacancy's lowest form. The vacancy's lowest hops are one from Sb2 to Sb2, of 4.41 Å along a, with its saddle at 1.74 eV; one from Sb2 to Sb2, of 4.43 Å along b, at 1.84 eV; one from Sb2 to Sb1, of 4.69 Å, at 2.09 eV; one from Sb1 to Sb1, of 4.41 Å along a, at 2.44 eV; one from Sb1 to Sb3, of 4.32 Å, at 2.44 eV. Of 13 candidate hops, 9 were followed to a saddle. The search dropped 1 of the 13 beforehand, for lying over about 5 eV halfway or for sliding to another resting place. As the potential relaxes them, without DFT, the hops that it followed to a saddle cross the crystal along a at 1.74 eV, which fails a check and may be far off. That figure doesn't count as a value. Every barrier, place, length and energy here, but the perfect crystal's, comes from structures that the learned potential relaxed and DFT didn't. Within one search, any second potential only recalculates the energies, with no atom moved, and its figures aren't given here.", "The remaining notes are on the crystal's structure and ground state.", "The ground state's bands, in r²SCAN+rVV10, touch or overlap only slightly, and that functional can close a real gap."]}, "run_times": {"this_calculation": ["The learned potential PET-MAD, relaxations and nudged elastic bands for a vacancy's hops, then single points of the smaller cell in PET-OMat (53 atoms, at least 9 paths, minima and saddles relaxed again with 323 atoms): 19 min on 16 vCPUs (AMD EPYC)."]}}